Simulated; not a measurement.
{"formula": "SrLa3Mg4", "space_group": "Pmmm", "property": "orbital make-up of the electronic states", "method": {"name": "r²SCAN, with Löwdin's projections of the states", "program": "our DFT code", "known_error": "In our tests on 61 crystals, our DFT code and VASP agreed within 0.05 eV on a centre and 1 point on a share nine times in ten, but another choice of orbitals often changes a share by 10 to 60% of itself, and typically moves a centre by 0.1 eV, or by 0.3 for an early metal's d and 0.7 for a metal's p."}, "notes": ["Our DFT code projects the states on free atoms' orbitals, made orthogonal by Löwdin's method, and our own script averages over energy, so counts and shares are approximate.", "A shell's centre is the mean energy of the middle 80% of its filled states, over all its element's atoms, and its marks are the means around their 10% and 90% points. Its count includes its share of the bonds, so a formally empty shell has one too.", "Energies are from the Fermi level, and states are counted down to −12 eV, or −17 for La 5d. A shell may have gaps between its marks, so its centre is a mean and needn't be a level. Weight in a distant band can pull a mark far out, and the centre too.", "Densities of states are of both spins, and are converged to about 5%, except beside narrow peaks and in dips. Those at the Fermi level are averaged over about 0.1 eV, so beside a steep edge they take in its tail.", "The rest of the states lies in shells that aren't named, such as most elements' outer s, or in no orbital, as between the atoms. Most metals' empty p shells aren't projected on, so their neighbours' counts and shares take in part of that weight.", "The empty d shell of Sr is projected on for the shares, and not for the counts.", "The d shells of Sr and La are wide enough to take in part of the neighbours' states, so their weight in the filled states and at the Fermi level can be too high.", "The f shell of La is empty in the free atom, so its count is mixed in from other states, and its weight in the filled states and at the Fermi level depends much on the projection."], "values": {"filled_shells": {"La 5d": {"electrons_per_atom": 2.8, "centre_eV": -1.06, "lower_mark_eV": -2.7, "upper_mark_eV": -0.2}, "La 4f": {"electrons_per_atom": 0.1, "centre_eV": -0.59, "lower_mark_eV": -1.7, "upper_mark_eV": -0.1}}, "states_at_the_fermi_level_per_eV_per_atom": 0.91, "mean_states_per_eV_per_atom_in_ranges_from_the_fermi_level": {"−1.5 to 0 eV": 0.86, "−0.3 to 0 eV": 0.92, "0 to 0.3 eV": 1.04, "0 to 1.5 eV": 1.05}, "shares_at_the_fermi_level_percent": {"La 5d": 63, "Sr 4d": 12, "La 4f": 5, "the rest": 21}, "states_at_the_fermi_level_per_eV_per_atom_of_its_element": {"Sr 4d": 0.87, "La 5d": 1.52, "La 4f": 0.12}}, "structure": {"cell": {"a": 4.02, "b": 5.714, "c": 11.402}, "sites": [["Sr", "1a", 0, 0, 0], ["La", "1c", 0, 0, 0.5], ["La", "2r", 0, 0.5, 0.255], ["Mg", "1f", 0.5, 0.5, 0], ["Mg", "1h", 0.5, 0.5, 0.5], ["Mg", "2s", 0.5, 0, 0.257]], "relaxed_in": "r²SCAN", "starting_structure": "a calculated one from the Alexandria database"}, "ground_state": {"method": "r²SCAN", "program": "our DFT code", "energy_above_hull_meV_per_atom": 26, "magnetic_order": "none"}, "notes_on_the_results": {"notes": ["Within 1.5 eV of the Fermi level the density of states, per eV and atom and averaged over about 0.1 eV, is highest (2.05) at the upper end of that range. Within 1.5 eV of the Fermi level it is lowest (0.28) at the lower end of that range."]}, "run_times": {"this_property": ["Our DFT code, r²SCAN single point with density of states, 2 runs (8 atoms, 162 k-points, 1,152-point k-mesh for the density of states): 23 to 29 s each on 16 vCPUs (AMD EPYC).", "Of these, the runs added for the analysis of the shells (methods run: r²SCAN) used 7.7 vCPU-minutes.", "Of these, the runs added for the analysis of the Fermi level (methods run: r²SCAN) used 6.1 vCPU-minutes.", "A calculation may also rest on runs that weren't added for it."]}}